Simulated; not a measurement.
{"formula": "Sr5Pt4", "space_group": "Pnma", "property": "relaxed structure and formation energy", "method": {"name": "r²SCAN", "program": "our DFT code", "known_error": "On alloys and other crystals with few anions or none in our tests, it missed measured formation enthalpies by 0.05 eV per atom and volumes by 1.5% on average. Its competing phases and elements may have used any of our builds. Put on one zero, their energies agreed within 0.13 meV per atom in nine of ten, but about one magnetic run in fifty ended in another state."}, "notes": ["The values with spin–orbit coupling rest on a further run, with no atom moved. All the others leave it out. In our tests on six compounds, our DFT code and VASP differed by 0.01 eV per atom on average in the coupling's effect on the formation energy.", "The hull is built from a list of measured and predicted phases of these elements, in the same method. Most of those were relaxed by a learned potential and then loosely by DFT, which in a few left the potential's cell as it was.", "In our tests the cohesive energies of 22 transition metals missed by 0.4 eV per atom on average, and a compound carries its elements' errors in proportion.", "A label such as Sr1 counts that element's sites, in the structure's order.", "The formation energy is relative to fcc Sr (ferromagnetic in r²SCAN, unlike the real metal; the moments lower that metal by about 8 meV per Sr atom) and fcc Pt.", "Our list of phases has no other structure of this formula, so none was compared."], "caution": "Some of these results are doubtful; see the notes after them.", "values": {"formation_energy_eV_per_atom": -0.85, "energy_above_hull_meV_per_atom": 0, "cohesive_energy_eV_per_atom": 4.37, "band_gap_eV": 0.0, "states_at_fermi_level_per_eV_per_atom": 0.24, "unenhanced_sommerfeld_coefficient_mJ_per_K2_per_mol_of_atoms": 0.56, "density_g_per_cm3": 8.07, "volume_Å3_per_atom": 27.86, "magnetic_order": "none", "formation_energy_with_spin_orbit_eV_per_atom": -0.791, "band_gap_with_spin_orbit_eV": 0.0, "states_at_fermi_level_with_spin_orbit_per_eV_per_atom": 0.25, "dimensions_of_bonding": 3, "is_polar": false, "nearest_neighbours_Å": {"Pt–Pt": 2.69, "Sr–Pt": 3.02}, "neighbours": {"Sr1": "6 Pt at 3.07 to 3.41 Å and 8 Sr (2 at 3.63, 2 at 3.67 and 4 at 3.72 Å)", "Sr2": "7 Pt (6 at 3.20 to 3.40 and 1 at 3.94 Å) and 8 Sr at 3.72 to 4.18 Å", "Sr3": "6 Pt at 3.02 to 3.20 Å and 9 Sr at 3.63 to 4.18 Å", "Pt1": "1 Pt at 2.69 Å and 8 Sr at 3.10 to 3.41 Å", "Pt2": "1 Pt at 2.69 Å and 8 Sr at 3.07 to 3.34 Å", "Pt3": "1 Pt at 2.75 Å and 8 Sr (7 at 3.02 to 3.40 and 1 at 3.94 Å)"}, "lowest_mixture_of_other_formulas": [{"formula": "Sr3Pt2", "space_group": "R-3", "share_of_atoms": 0.556, "formation_energy_eV_per_atom": -0.808, "structure_is_from": "the Materials Project"}, {"formula": "SrPt", "space_group": "P6_3/mmc", "share_of_atoms": 0.444, "formation_energy_eV_per_atom": -0.902, "structure_is_by_analogy": true}], "energy_above_that_mixture_meV_per_atom": 0}, "structure": {"cell": {"a": 7.931, "b": 15.611, "c": 8.101}, "sites": [["Sr", "4c", 0.1569, 0.25, 0.0095], ["Sr", "8d", 0.0252, 0.5996, 0.6828], ["Sr", "8d", 0.1803, 0.6203, 0.174], ["Pt", "4c", 0.0294, 0.25, 0.6074], ["Pt", "4c", 0.2691, 0.25, 0.3718], ["Pt", "8d", 0.1494, 0.0431, 0.9763]], "relaxed_in": "r²SCAN", "before_relaxation": {"source": "a calculated one from the Materials Project", "space_group": "Pnma", "cell": {"a": 7.896, "b": 15.734, "c": 8.223}, "sites": [["Sr", "4c", 0.1843, 0.25, 0.0131], ["Sr", "8d", 0.0014, 0.5953, 0.6811], ["Sr", "8d", 0.1572, 0.6212, 0.1721], ["Pt", "4c", 0.0519, 0.25, 0.6014], ["Pt", "4c", 0.2983, 0.25, 0.3692], ["Pt", "8d", 0.1684, 0.0395, 0.97]]}}, "notes_on_the_results": {"notes": ["DFT reaches this structure both by itself and after a learned potential has taken the relaxation's first steps. No distortion of lower symmetry was looked for, except any that an order of spins or orbitals brings, so the crystal may be unstable against one.", "The states at the Fermi level are averaged over about 0.1 eV. Its bands overlap so little that this average may be what gives it most of them, so they and the Sommerfeld coefficient are only rough.", "The relaxed crystal is itself among the listed phases, one from the Materials Project, and the Materials Project or the COD lists a sample in its space group.", "No lower state came from starting with parallel spins.", "It has no gap, as the valence and conduction bands overlap, by at least 0.17 eV.", "With spin–orbit coupling it has no gap, as the valence and conduction bands overlap by at least 0.12 eV. Without it there is none, as they overlap by at least 0.17 eV. The two overlaps come from different k-points, so a change in them needn't all be the coupling's."]}, "run_times": {"relaxation_and_ground_state": ["The learned potential PET-MAD, first guess at the structure, which DFT may not use (36 atoms): 17 s on 4 vCPUs (AMD EPYC).", "Our DFT code, r²SCAN single point, 5 runs (36 atoms): from 28 s (36 k-points, light settings) to 2.2 min (8 k-points, spin-polarised) on 4 vCPUs, summing to 6.3 min.", "Our DFT code, r²SCAN single point (36 atoms, 100 k-points): 4 s on one H100 GPU.", "Our DFT code, r²SCAN relaxation, 2 runs (36 atoms, 5 steps): 23 s (18 k-points) and 40 s (48 k-points) on 16 vCPUs (AMD EPYC).", "Our DFT code, r²SCAN single point with band energies, 3 runs (36 atoms, 48 k-points): from 41 s (bands at 21 k-points) to 65 s (bands at 70 k-points) on 16 vCPUs (AMD EPYC), summing to 2.7 min.", "Our DFT code, r²SCAN single point with density of states (36 atoms, 18 k-points, 144-point k-mesh for the density of states): 32 s on 16 vCPUs (AMD EPYC).", "Our DFT code, r²SCAN+SOC single point with density of states (36 atoms, 18 k-points, 144-point k-mesh for the density of states): 2.9 min on 16 vCPUs (AMD EPYC).", "Our DFT code, r²SCAN+SOC single point with band energies (36 atoms, 18 k-points, bands at 14 k-points): 80 s on 16 vCPUs (AMD EPYC).", "Together these used 2.7 vCPU-hours and 4 s of an H100."]}}